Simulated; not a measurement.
{"formula": "Sr2Ti2O5", "space_group": "Cc", "property": "orbital make-up of the electronic states", "method": {"name": "r²SCAN+U (U = 1.4 eV on Ti), with Löwdin's projections of the states", "program": "our DFT code", "known_error": "In our tests on eleven compounds of Cr to Ni, VASP's U, which acts on other orbitals than our DFT code's, gave the d states 1 to 9 points more of the valence edge, in one made the lowest empty state another band's, and moved the d states' centre up by up to 0.4 eV and the anion's p down by up to 0.6 in the five where those were compared, while another choice of orbitals often changes a share by 10 to 60% of itself."}, "notes": ["Our DFT code projects the states on free atoms' orbitals, made orthogonal by Löwdin's method, and our own script averages over energy, so counts and shares are approximate.", "A shell's centre is the mean energy of the middle 80% of its filled states, over all its element's atoms, and its marks are the means around their 10% and 90% points. Its count includes its share of the bonds, so a formally empty shell has one too.", "What a shell has below the lowest energy that is counted, as in the 2s bands of N, O and F, is left out, so its count can be short.", "Energies are from the valence-band top, and states are counted down to −12 eV. A shell may have gaps between its marks, so its centre is a mean and needn't be a level. Weight in a distant band can pull a mark far out, and the centre too.", "The U lowers the filled states of the shell that it acts on and raises the empty ones, so these figures depend on its size.", "The shares of the highest filled and the lowest empty state are means over any states that are degenerate with them. Those within 0.3 eV can differ, since a flatter band nearby can outweigh that state.", "The rest of the states lies in shells that aren't named, such as most elements' outer s, or in no orbital, as between the atoms. At the lowest empty state it is so large that the named shells are a poor description. Most metals' empty p shells aren't projected on, so their neighbours' counts and shares take in part of that weight.", "The empty d shell of Sr is projected on for the shares, and not for the counts.", "The d shell of Sr is wide enough to take in part of the neighbours' states, so its weight in the filled states can be too high.", "The remaining notes are on the crystal's structure and ground state.", "r²SCAN+U can choose the wrong magnetic order, or give one to a crystal that really has none.", "A U can give moments to a compound with one d electron that really has none, as it does the metal SrVO₃, and VO₂, whose ions really pair.", "With a U, an order of the d orbitals can distort a crystal far more than it really does."], "caution": "The crystal's structure or ground state is in some doubt; see the notes after the results.", "values": {"filled_shells": {"Ti 3d": {"electrons_per_atom": 2.2, "centre_eV": -3.57, "lower_mark_eV": -6.0, "upper_mark_eV": -0.2}, "O 2p": {"electrons_per_atom": 5.1, "centre_eV": -4.83, "lower_mark_eV": -6.0, "upper_mark_eV": -3.6}}, "shares_within_0.3_eV_of_the_valence_band_top_percent": {"Ti 3d": 82, "O 2p": 14, "Sr 4d": 2, "the rest": 2}, "shares_within_0.3_eV_of_the_conduction_band_bottom_percent": {"Ti 3d": 44, "Sr 4d": 10, "O 2p": 7, "the rest": 39}, "shares_of_the_highest_filled_state_percent": {"Ti 3d": 79, "O 2p": 16, "Sr 4d": 3, "the rest": 2}, "shares_of_the_lowest_empty_state_percent": {"Ti 3d": 46, "Sr 4d": 9, "O 2p": 4, "the rest": 40}, "other_spins_edge_below_the_valence_band_top_eV": 2.96, "other_spins_edge_above_the_conduction_band_bottom_eV": 0.18, "top_and_bottom_have_opposite_spins": false}, "structure": {"cell": {"a": 16.951, "b": 5.696, "c": 5.593, "beta": 109.23}, "sites": [["Sr", "4a", 0, 0.2329, 0], ["Sr", "4a", 0.2154, 0.2668, 0.2175], ["Ti", "4a", 0.1074, 0.25, 0.6099], ["Ti", "4a", 0.3577, 0.1824, 0.8215], ["O", "4a", 0.102, 0.4917, 0.3604], ["O", "4a", 0.1136, 0.0057, 0.8569], ["O", "4a", 0.245, 0.2818, 0.7524], ["O", "4a", 0.3579, 0.1316, 0.4718], ["O", "4a", 0.4707, 0.2814, 0.9789]], "relaxed_in": "r²SCAN+U (U = 1.4 eV on Ti)", "starting_structure": "a calculated one from the Materials Project"}, "ground_state": {"method": "r²SCAN+U", "program": "our DFT code", "energy_above_hull_meV_per_atom": 60, "magnetic_order": "ferromagnetic", "kind_of_order_is_decided_in_this_method": false}, "notes_on_the_results": {"notes": ["The remaining notes are on the crystal's structure and ground state.", "The crystal's relaxation began in space group Ima2 with 18 atoms in the primitive cell, and didn't keep that symmetry.", "The lowest calculated mixture of competing phases rests on the fitted energy of Ti, with which that metal's compounds are usually off by 0.1 eV for each of its atoms, and seldom by over 0.3. Alloys and other metal-rich compounds of Ti are left out in r²SCAN+U, and one of them might lower the mixture.", "The magnetic order is undecided, since an order that lay near or below parallel spins in rougher runs has no final run on this structure.", "The electrons with a U may settle in several states, and this is the lowest that a search found in this cell."]}, "run_times": {"this_property": ["Our DFT code, r²SCAN+U single point with density of states, 2 runs (18 atoms, 6×6×6 k-mesh, 11×11×11 k-mesh for the density of states, spin-polarised): 4.0 to 4.6 min each on 16 vCPUs (AMD EPYC).", "Of these, the runs added for the analysis of the shells (methods run: r²SCAN+U) used 73 vCPU-minutes.", "Of these, the runs added for the analysis of the band edges (methods run: r²SCAN+U) used 65 vCPU-minutes.", "A calculation may also rest on runs that weren't added for it."]}}